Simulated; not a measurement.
{"formula": "Y3Fe4CmO12", "space_group": "Pm", "property": "magnetic ground state among collinear orders", "method": {"name": "r²SCAN+U (U = 2.5 eV on Fe)", "program": "dft", "known_error": "On oxides and halides with a U in our tests, it told rightly whether a magnet has a net moment or is an antiferromagnet in 158 of 184, missed measured ordered moments by 0.3 μB on average, and gave an order to 10 of 11 that really have none."}, "notes": ["The moments are spins alone, and a site's is that within a sphere whose radius is about 0.4 of its atom's shortest bond.", "A label such as Fe1 counts that element's sites, in the structure's order.", "The values with spin–orbit coupling rest on a further run, with no atom moved and the spins started along c. All the others leave it out.", "Nearly all the compounds of Cm from which the hull is built are copies of like elements' compounds, so a missing competing phase is likelier than usual.", "The fillings of the 5f orbitals in these states weren't compared, so some of the difference between them may not be a coupling of the spins.", "In our tests on oxides, the gap in r²SCAN with a U missed measured ones by 0.5 eV on average, and was about as often too wide as too narrow.", "With spin–orbit coupling a gap in r²SCAN+U is usually too narrow, so it needn't be nearer the real one than the gap without."], "caution": "Some of these results are doubtful; see the notes after them.", "values": {"magnetic_order": "ferrimagnetic", "kind_of_order_is_decided_in_this_method": false, "net_moment_μB_per_formula_unit": 7.0, "magnetisation_T": 0.36, "site_moments_μB": {"Fe1": [3.93, -3.93], "Fe2": [3.93, -3.93], "Cm": 6.35}, "with_spin_orbit": {"sizes_of_spin_moments_μB": {"Fe": 3.93, "Cm": 6.17}, "net_spin_moment_μB_per_formula_unit": 6.83}, "without_it_on_the_same_k_points": {"sizes_of_spin_moments_μB": {"Fe": 3.93, "Cm": 6.35}, "net_spin_moment_μB_per_formula_unit": 7.0}, "list_of_orders": [{"order": "the ground state's order (spins opposed in half of the Cm–Fe2 pairs at 3.13 Å, half of the Cm–Fe1 pairs at 3.25 Å, all of the Fe1–Fe1 pairs at 3.80 Å, all of the Fe2–Fe2 pairs at 3.81 Å, all at 3.88 Å and all of the Fe1–Fe2 pairs at 3.88 Å)", "energy_meV_per_magnetic_atom": -174}, {"order": "spins opposed in all of the Cm–Fe2 pairs at 3.13 Å, none of the Cm–Fe1 pairs at 3.25 Å, all of the Fe1–Fe1 pairs at 3.80 Å, all of the Fe2–Fe2 pairs at 3.81 Å, none at 3.88 Å and all of the Fe1–Fe2 pairs at 3.88 Å", "energy_meV_per_magnetic_atom": -153}, {"order": "spins opposed in none of the Cm–Fe2 pairs at 3.13 Å, all of the Cm–Fe1 pairs at 3.25 Å, all of the Fe1–Fe1 pairs at 3.80 Å, all of the Fe2–Fe2 pairs at 3.81 Å, none at 3.88 Å and all of the Fe1–Fe2 pairs at 3.88 Å", "energy_meV_per_magnetic_atom": -152}, {"order": "Cm opposed to Fe (spins opposed in all of the Cm–Fe2 pairs at 3.13 Å, all of the Cm–Fe1 pairs at 3.25 Å, none of the Fe1–Fe1 pairs at 3.80 Å, none of the Fe2–Fe2 pairs at 3.81 Å, none at 3.88 Å and none of the Fe1–Fe2 pairs at 3.88 Å)", "energy_meV_per_magnetic_atom": -26}, {"order": "parallel spins", "energy_meV_per_magnetic_atom": 0}]}, "structure": {"cell": {"a": 5.318, "b": 7.663, "c": 5.613, "beta": 89.92}, "sites": [["Y", "1a", 0, 0, 0], ["Y", "1a", 0.4638, 0, 0.5036], ["Y", "1b", 0.5004, 0.5, 0.6369], ["Fe", "2c", 0.4819, 0.2474, 0.0697], ["Fe", "2c", 0.9808, 0.2482, 0.5684], ["Cm", "1b", 0.9648, 0.5, 0.1317], ["O", "1a", 0.5952, 0, 0.1127], ["O", "1a", 0.8696, 0, 0.6089], ["O", "1b", 0.0927, 0.5, 0.5407], ["O", "1b", 0.3853, 0.5, 0.0305], ["O", "2c", 0.1754, 0.1908, 0.2662], ["O", "2c", 0.2844, 0.1906, 0.7685], ["O", "2c", 0.6714, 0.3046, 0.377], ["O", "2c", 0.783, 0.3012, 0.8682]], "relaxed_in": "r²SCAN+U (U = 2.5 eV on Fe)", "starting_structure": "a guess, made by putting other elements into another crystal's structure, with its cell estimated from like compounds, by learned potentials and a fit to DFT's volumes"}, "ground_state": {"method": "r²SCAN+U", "program": "dft", "energy_above_hull_meV_per_atom": 3}, "notes_on_the_results": {"notes": ["By their coarse meshes of k-points, the list's energies can be several meV off.", "The magnetic order is undecided, since most of the net moment is that of Cm spins, alone or in chains or layers, on which the other spins' couplings largely cancel, and no order was obtained that differs only in that these alternate. The values are for the one that ends lowest. Spins are opposed in half of the Cm–Fe2 pairs at 3.12 Å and in half of the Cm–Fe1 pairs at 3.23 Å. The pairs that O bridges at over 140° are Fe–O–Fe at 3.80 Å (142 to 143°) and 3.87 Å (144 to 148°), all opposed.", "This is the lowest state found from 39 collinear starts. The list's distances and energies, per Fe or Cm atom, are from rougher runs with fewer k-points, on the structure relaxed from parallel spins. With the two compared states relaxed and with the full k-points, this state lies 179 meV per Fe or Cm atom below parallel spins. The list leaves out further states, from −128 up."]}}